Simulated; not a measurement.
{"formula": "La6TcO12", "space_group": "R-3", "property": "band gap", "method": {"name": "HSE06, without phonons or spin–orbit coupling", "program": "dft", "known_error": "In our one test on a magnet of a 4d or 5d metal HSE06's gap was about 2 eV wider than the measured one, and in 44 magnetic insulators of 3d metals it missed by 0.7 eV on average."}, "notes": ["The least direct gap is taken within one spin.", "HSE06's band edges were sought on its k-mesh, at points where the ground state's bands lie at or near their edges, and where its own levels pointed to a narrower gap. So a place that symmetry doesn't fix is usually taken from those bands, and is only rough.", "An atomic sphere holds only a third to three quarters of a 4d or 5d ion's spin.", "Coordinates of k are in the reciprocal axes of the conventional cell.", "The remaining notes are on the crystal's structure and ground state.", "r²SCAN can choose the wrong magnetic order, or give one to a crystal that really has none."], "caution": "Some of these results are doubtful; see the notes after them.", "values": {"band_gap_eV": 1.61, "gap_type": "indirect", "valence_top_at": "Γ", "conduction_bottom_at": "zone-boundary point k = (0.5, 0, 0.5)", "least_direct_gap_eV": 1.67, "least_direct_gap_at": "near k = (0.21, −0.01, 0.3)", "sizes_of_the_largest_moments_within_atomic_spheres_μB": {"Tc": 0.57}}, "structure": {"cell": {"a": 10.288, "c": 9.93}, "sites": [["La", "18f", 0.0484, 0.2565, 0.6489], ["Tc", "3a", 0, 0, 0], ["O", "18f", 0.0379, 0.228, 0.4048], ["O", "18f", 0.0407, 0.1762, 0.8951]], "relaxed_in": "r²SCAN", "starting_structure": "a calculated one from the Open Quantum Materials Database"}, "ground_state": {"method": "r²SCAN", "program": "dft", "energy_above_hull_meV_per_atom": 6, "band_gap_eV": 0.33, "magnetic_order": "ferromagnetic", "kind_of_order_is_decided_in_this_method": false}, "notes_on_the_results": {"notes": ["Both edges belong to the majority spin.", "HSE06 can hold up moments and open a false gap in a compound of a 4d or 5d metal that is really a metal, as many ruthenates and molybdates are.", "The remaining notes are on the crystal's structure and ground state.", "The magnetic order is undecided, since the lowest states are too close to rank with confidence.", "The gap depends on the order: in r²SCAN and on the same k-points, another state, with opposed spins and no net moment, has a gap that is 0.06 eV wider."]}, "run_times": {"this_property": ["HSE06 single point with band energies (19 atoms, 3×3×3 k-mesh, bands at 4 k-points, spin-polarised): 32 s on 16 vCPUs (AMD EPYC)."]}}